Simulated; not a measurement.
{"formula": "LaScC", "space_group": "Pmmn", "property": "relaxed structure and formation energy", "method": {"name": "r²SCAN+rVV10", "program": "dft", "known_error": "On layered crystals in our tests, it missed measured formation enthalpies by 0.08 eV per atom and volumes by 1.9% on average. Its competing phases and elements may have used any of our builds. Put on one zero, their energies agreed within 0.13 meV per atom in nine of ten, but about one magnetic run in fifty ended in another state."}, "notes": ["A learned potential took the relaxation's first steps, and DFT finished it. No distortion of lower symmetry was looked for, except any that an order of spins or orbitals brings, so the crystal may be unstable against one.", "In our tests the cohesive energies of 22 transition metals missed by 0.4 eV per atom on average, and a compound carries its elements' errors in proportion.", "The states at the Fermi level are averaged over about 0.1 eV."], "values": {"formation_energy_eV_per_atom": -0.398, "cohesive_energy_eV_per_atom": 5.78, "band_gap_eV": 0.0, "states_at_fermi_level_per_eV_per_atom": 0.71, "unenhanced_sommerfeld_coefficient_mJ_per_K2_per_mol_of_atoms": 1.68, "density_g_per_cm3": 4.68, "volume_Å3_per_atom": 23.15, "magnetic_order": "antiferromagnetic", "kind_of_order_is_decided_in_this_method": true, "net_moment_μB_per_formula_unit": 0.0, "dimensions_of_bonding": 2, "is_polar": false, "nearest_neighbours_Å": {"Sc–C": 2.32, "La–C": 2.53}, "neighbours": {"La": "2 C at 2.53 Å (89° apart), 5 Sc (1 at 3.31 and 4 at 3.58 Å) and 2 La at 3.55 Å", "Sc": "4 C (2 at 2.32 and 2 at 2.33 Å), 6 Sc (4 at 3.15 and 2 at 3.55 Å) and 5 La (1 at 3.31 and 4 at 3.58 Å)", "C": "4 Sc (2 at 2.32 and 2 at 2.33 Å) and 2 La at 2.53 Å [CSc₄La₂ octahedron, angles 85 to 99°]"}, "energy_above_hull_meV_per_atom": null}, "structure": {"origin_choice": 2, "cell": {"a": 3.547, "b": 4.601, "c": 8.511}, "sites": [["La", "2a", 0.25, 0.25, 0.182], ["Sc", "2a", 0.25, 0.25, 0.5714], ["C", "2b", 0.25, 0.75, 0.6061]], "relaxed_in": "r²SCAN+rVV10", "before_relaxation": {"source": "a calculated one from the Alexandria database", "space_group": "Pmmn", "origin_choice": 2, "cell": {"a": 3.553, "b": 4.619, "c": 8.517}, "sites": [["La", "2a", 0.25, 0.25, 0.1823], ["Sc", "2a", 0.25, 0.25, 0.5711], ["C", "2b", 0.25, 0.75, 0.6077]]}}, "notes_on_the_results": {"notes": ["The energy above the hull has no value, since the competing phases weren't searched for spins that no one atom holds, which could lower them too. Nor were the elements, so the formation energy may be too low. The crystal's state without spin lies at least 50 meV per atom above the hull, by our list of measured and predicted phases in the same method, and perhaps much more.", "Through its 4 C, Sc shares edges with 4 Sc, and corners with 4 Sc (Sc–C–Sc 99 to 165°). That count leaves out La.", "The strongest bonds, judged by their lengths, form layers, and the shortest contact between those is La–La at 4.25 Å.", "The formation energy is relative to double hcp La, hcp Sc (ferromagnetic in r²SCAN+rVV10, unlike the real metal; the moments lower that metal by about 40 meV per Sc atom) and graphite.", "The spin density's absolute value adds up to 0.48 μB per formula unit, and the moments within atomic spheres, without their signs, to 0.07. Before it's relaxed, this state lies 2.8 meV per atom below the one without spin, and 2.7 on a finer k-mesh. Another pattern of the spins is too close in energy to rank, so the pattern is in doubt, and with it the bands near the Fermi level. DFT often gives a metal weak moments that the real one lacks, so this one's may not be real."]}, "run_times": {"relaxation_and_ground_state": ["The learned potential PET-MAD, first guess at the structure, which DFT may not use (6 atoms): 10 s on 4 vCPUs (AMD EPYC).", "r²SCAN+rVV10 single point, 5 runs (6 atoms): from 10 s (336 k-points, light settings) to 25 s (336 k-points, spin-polarised, light settings) on 4 vCPUs (AMD EPYC), summing to 94 s.", "r²SCAN+rVV10 relaxation, 2 runs (6 atoms, 288 k-points, spin-polarised, 6 steps): 19 to 25 s each on 16 vCPUs (AMD EPYC).", "r²SCAN+rVV10 single point, 26 runs: from 10 s (6 atoms, 128 k-points, light settings) to 2.6 min (12 atoms, 320 k-points, spin-polarised) on 4 vCPUs (Intel Xeon), summing to 19 min.", "r²SCAN+rVV10 single point, 2 runs (12 atoms, 780 k-points, spin-polarised): 79 s to 2.8 min each on 16 vCPUs (Intel Xeon).", "r²SCAN+rVV10 relaxation (12 atoms, 144 k-points, spin-polarised, 7 steps): 2.2 min on 4 vCPUs (Intel Xeon).", "r²SCAN+rVV10 relaxation, 2 runs (12 atoms, spin-polarised): 1.8 min (320 k-points, 2 steps) and 1.9 min (144 k-points, 4 steps) on 16 vCPUs (Intel Xeon).", "r²SCAN+rVV10 single point with band energies (12 atoms, 320 k-points, bands at 232 k-points, spin-polarised): 1.7 min on 16 vCPUs (Intel Xeon).", "Together these used 4.3 vCPU-hours."]}}